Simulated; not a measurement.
{"property": "migration barrier of a dopant or an impurity", "host": "GaAs", "host_structure": "zinc-blende", "guest": "Br", "defect": "interstitial Br", "charge": -1, "unpaired_electrons": 0, "choice_of_charge": "A rough first look in r²SCAN tried the charges +1 and −1. This one was taken as the usual ion. It needn't be the stable one at a given Fermi level.", "definition": "The highest point of the lowest path that was found on which the guest can travel without end in at least one direction, counted from the defect's lowest form (a form is a relaxed local minimum), at a fixed charge and spin. As for diffusion in equilibrium, the path needn't pass through that form, though a guest that starts there has to get out of it first. The guest may take a host atom's site while that atom stays beside it (within 3.3 Å for the lowest form, unless the path has a lower one, and about 4.7 Å on the way, or 0.3 Å more in the larger cell). It leaves out the energy to form the defect, and any trapping at others.", "method": "Plane-wave PAW DFT in our DFT code, on the host's r²SCAN lattice, with the supercell fixed and all atoms free. Forms were relaxed from many starts and joined by climbing-image elastic bands, in r²SCAN at 420 eV, in 64 sites with 2×2×2 k-points. The search then went on from its low forms and hops in 216 sites with one mean-value k-point. In all it took 100 relaxations and 70 bands in r²SCAN. r²SCAN's barrier is from single points on the deciding structures, at 520 eV with 2×2×2 k-points. HSE06's adds to each of those the change from r²SCAN to HSE06 in the 64-site cell, where both relaxed the forms and the bands. HSE06 had no search of its own. The barrier has no spin polarisation. Single points at 420 eV, with the searches' k-points, then tested the lowest form and the highest saddle against r²SCAN's triplet and, if that lay under 2.5 eV above, against a start with opposite spins. Warnings about magnetism can come from those. A charged cell has a uniform background, and no correction, which would nearly cancel in a barrier. There is no zero-point, thermal, spin–orbit or added dispersion term.", "known_errors": "Against measured barriers of interstitials, r²SCAN missed 13 in covalent semiconductors, mostly silicon, by 0.11 eV on average (at worst 0.75 too low); 5 of H, Li and He in TiO₂, SnO₂ and In₂O₃ by 0.42 eV on average (at worst 1.15 too low); and 10 loosely measured ones, most in nitrides, by 0.43 eV on average (at worst 1.15 too low). HSE06 did about as well. None was of a halogen or in HfO₂, ZrO₂ or Al₂O₃, and a measured barrier can include trapping or be along a harder direction. The search can miss a lower form or path. A second one, with other random starts and twice the effort, moved 3 of 97 barriers by over 0.1 eV. VASP, on the same structures, came within 0.02 eV of 18 r²SCAN barriers of closed-shell defects in hosts with a gap, on average, and 0.11 at worst.", "migration_barrier_eV": {"r2SCAN": 0.82, "HSE06": 0.84}, "r2SCAN_barrier_is_for_travel": "in all three dimensions", "directions": {"about": "These are r²SCAN's as relaxed, and those by extent count from form A. Directions and planes are in the conventional cell, and stand for their equivalents, which together may span more dimensions than one path does. All but the lowest had a lighter search, and so are upper bounds.", "r2SCAN_barriers_by_extent_of_travel_eV": {"in all three dimensions": 0.85}}, "path": {"about": "Structures and energies here are r²SCAN's as relaxed, before the final single points, and energies count from form A. A letter stands for all of a form's copies by symmetry, and a hop may be taken either way. Up to five of the lowest forms are listed, with those on the path. Other atoms than those named may lie well off their sites.", "forms": {"A": {"r2SCAN_energy_eV": 0.0, "is": "Br between the sites, with a displaced As atom 2.8 Å from it. Nearest to the guest are 1 Ga at 2.28 Å and 1 As at 2.83 Å."}, "B": {"r2SCAN_energy_eV": 0.15, "is": "Br between the sites, with a displaced As atom 2.9 Å from it. Nearest to the guest are 1 Ga at 2.45 Å, 2 Ga at 2.83 to 2.86 Å and 2 As at 2.84 to 2.88 Å."}, "C": {"r2SCAN_energy_eV": 0.19, "is": "Br between the sites. Nearest to the guest are 1 Ga at 2.47 Å and 2 As at 2.60 to 2.62 Å."}, "D": {"r2SCAN_energy_eV": 0.33, "is": "Br between the sites, with a displaced Ga atom 2.7 Å from it. Nearest to the guest are 1 As at 2.42 Å, 1 Ga at 2.70 Å and 1 As at 2.77 Å."}, "E": {"r2SCAN_energy_eV": 0.44, "is": "Br between the sites. Nearest to the guest are 4 Ga at 2.53 to 2.55 Å and 6 As at 3.01 Å."}}, "hops": [{"hop": 1, "between": ["A", "E"], "largest_moves": "Br by 2.2 Å and As by 1.6 Å", "r2SCAN_energies_along_it_eV": [0.03, 0.03, 0.15, 0.5, 0.85, 0.78, 0.58, 0.45], "is_the_highest": true}], "a_sequence_of_hops_that_repeats": [1, 1], "at_the_highest_saddle": "Nearest to the guest are 1 Ga at 2.37 Å, 3 Ga at 2.64 to 2.79 Å and 1 As at 2.87 Å."}, "r2SCAN_as_relaxed_by_sites_in_the_supercell_eV": {"64": 0.88, "216": 0.85, "64, for the larger cell's form and saddle": 0.71}, "structures": {"about": "The cells are the host's r²SCAN ones. The atoms are those within 4.5 Å of the guest, in Å from it, as r²SCAN relaxed them. The saddle needn't lie beside the lowest form.", "space_group": "F-43m (216)", "conventional_cell_ang": [[5.667, 0.0, 0.0], [0.0, 5.667, 0.0], [0.0, 0.0, 5.667]], "supercell_ang": [[0.0, 0.0, 17.001], [17.001, 0.0, 0.0], [0.0, 17.001, 0.0]], "lowest_form": ["Br 0.00 0.00 0.00", "Ga 1.23 1.16 1.53", "As -1.73 -1.80 -1.34", "Ga -2.28 0.49 -1.93", "Ga 0.56 -2.34 -1.92", "As 2.34 2.27 -0.32", "Ga -2.27 -2.33 0.93", "As -0.67 2.20 2.62", "As 2.26 -0.74 2.61", "As -0.74 1.99 -3.17", "As 2.06 -0.81 -3.17", "Ga 0.70 3.43 -1.75", "Ga 3.50 0.63 -1.75", "As -3.52 1.99 -0.40", "Ga -2.10 3.43 1.02", "As 2.06 -3.58 -0.40", "Ga 3.50 -2.17 1.02", "As -3.52 -0.80 2.41", "As -0.74 -3.59 2.41", "Ga -2.11 0.61 3.85", "Ga 0.68 -2.17 3.85"], "highest_saddle": ["Br 0.00 0.00 0.00", "Ga -1.65 -1.66 -0.36", "Ga 1.71 1.70 -1.08", "Ga -1.24 1.57 1.93", "Ga 1.58 -1.25 1.93", "As 0.45 0.44 -2.80", "As -2.96 0.13 0.74", "As 0.14 -2.97 0.74", "As 0.24 3.07 0.51", "As 3.08 0.23 0.51", "As 0.19 0.18 3.42", "Ga -1.20 1.68 -3.87", "Ga 1.69 -1.21 -3.87", "As -2.65 -2.66 -2.31", "Ga -4.10 1.57 -0.88", "Ga 1.58 -4.10 -0.88"]}, "warnings_in_any_run_including_those_set_aside": {"cutoff_below_recommended": "The cutoff of 420 eV is below the recommended 500 eV.", "barrier_in_doubt": "The path is highest at an end point, so it has no barrier, to the accuracy of force_tolerance.", "neb_end_point": "The last end point has a residual force of 0.129 eV/Å, so the barrier from this end point is underestimated.", "lost_moment": "An atom or the cell lost its initial magnetic moment."}, "run_times": ["a first look at one charge, with several r²SCAN relaxations side by side, in our DFT code (65 atoms): 591 s on 16 vCPUs (AMD EPYC).", "a stretch of the search, which is many r²SCAN relaxations and elastic bands, in our DFT code, 5 runs (65 atoms): 3,360 to 6,626 s each on 16 vCPUs (AMD EPYC).", "r²SCAN single point, in our DFT code, 2 runs (65 atoms): 66 to 76 s each on 16 vCPUs (AMD EPYC).", "a stretch of the search, which is many r²SCAN relaxations and elastic bands, in our DFT code (217 atoms): 7,910 s on 32 vCPUs (AMD EPYC).", "r²SCAN single point, at the higher cutoff and on the finer mesh, in our DFT code, 4 runs (217 atoms): 514 to 606 s each on 16 vCPUs (AMD EPYC).", "relaxations in r²SCAN and then in HSE06, in our DFT code, 3 runs (65 atoms): 307 to 439 s each on 16 vCPUs (AMD EPYC).", "elastic bands in r²SCAN and then in HSE06, with their ends' relaxations, in our DFT code (65 atoms): 1,579 s on 16 vCPUs (AMD EPYC).", "HSE06 single point, in our DFT code (65 atoms): 278 s on 16 vCPUs (AMD EPYC).", "r²SCAN single points that test a closed shell against spin-polarised states, in our DFT code (217 atoms): 730 s on 32 vCPUs (AMD EPYC).", "r²SCAN and HSE06 single points that test a closed shell against spin-polarised states, in our DFT code, 2 runs (65 atoms): 1,727 to 1,960 s each on 16 vCPUs (AMD EPYC)."]}